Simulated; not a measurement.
{"formula": "Sc3Pt4Si4", "space_group": "Immm", "property": "Bader charges", "method": {"name": "r²SCAN, with Bader's analysis of the density", "program": "our DFT code", "known_error": "In our tests on over 100 crystals, our DFT code's and VASP's mean charges of an element differed by 0.01 e in the median, and by about 0.3 e at most, in perchlorates, where our DFT code's match a calculation with all the electrons."}, "notes": ["Sites are numbered by element in the order of the structure's list, and are given only where an element's atoms differ by 0.05 e or more.", "A Bader charge is not an oxidation state: in a salt it's usually smaller, and in an alloy it also counts how the atoms share the space.", "Our own script averages the atoms' charges, and gives any maximum of the density on a bond between two like atoms of a non-metal or metalloid to those atoms.", "Electrons between the atoms, as in an electride, count as an atom's unless the density has a maximum there.", "The values leave out spin–orbit coupling."], "values": {"mean_charges_e": {"Sc": 1.63, "Pt": -1.51, "Si": 0.29}, "charges_of_unlike_sites_e": {"Si1": -0.18, "Si2": 0.76}, "mean_basin_volumes_Å3": {"Sc": 10.7, "Pt": 22.1, "Si": 14.3}}, "structure": {"cell": {"a": 3.968, "b": 6.868, "c": 13.04}, "sites": [["Sc", "2a", 0, 0, 0], ["Sc", "4j", 0.5, 0, 0.3786], ["Pt", "8l", 0, 0.2966, 0.329], ["Si", "4h", 0, 0.179, 0.5], ["Si", "4i", 0, 0, 0.222]], "relaxed_in": "r²SCAN", "starting_structure": "a calculated one from the Alexandria database"}, "ground_state": {"method": "r²SCAN", "program": "our DFT code", "energy_above_hull_meV_per_atom": 21, "magnetic_order": "none"}, "run_times": {"this_property": ["Our DFT code, r²SCAN single point with Bader charges (11 atoms, 540 k-points): 49 s on 4 vCPUs (AMD EPYC)."]}}